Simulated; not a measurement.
{"guest": "F", "face": "Ir(211)", "about": "F on the face and between the atoms under it. That bears on whether it gathers at the face of a growing film of Ir, or is buried in it. The face was cut from the crystal with a = 3.86 Å. It has (111) terraces three atoms wide, between (100) steps.", "coverage": "4 F atoms in the cell, or 5.5 on each nm². One goes under the face while the others stay on their sites.", "method": "Plane-wave PAW DFT in VASP 6.6.1, with its usual datasets at 450 eV. rev-vdW-DF2 made the structures, from the proposals of the learned potential PET-MAD. RPBE, BEEF-vdW and r²SCAN+rVV10 are single points on those, with all lengths scaled to each one's own lattice. The face is an ideal one, in a small cell with no other defect, and energies are electronic unless they say otherwise. The slab is Ir56, 10.1 Å thick with its lowest 16 atoms held, in a cell of 0.73 nm² by 23.7 Å. Its k-mesh is 3×3 for structures and 4×4 shifted for energies, which are extrapolated from a Gaussian smearing of 0.2 eV, and have a dipole correction. The slab's runs have no spin, and each state was tested for a magnet from one start in rev-vdW-DF2. Against rev-vdW-DF2's, lengths are +0.7% in RPBE, +0.6% in BEEF-vdW, -0.4% in r²SCAN+rVV10. A depth is measured from the surface that a ball of radius 4 Å traces as it rolls over the film's nuclei. An atom is on the face where that is negative, shallow down to 2.15 Å, and deep from there to 4.3 Å.", "search": "PET-MAD relaxed 64 layers on the lone atom's sites, and DFT 3 of them. The layer is the lowest whose atoms all stay apart and on the face. The atom that goes under is PET-MAD's most weakly bound, among those whose removal moves no other by over 0.9 Å, if there are any. PET-MAD relaxed 480 starts of that atom, on the face and under it, and found 50 minima that leave the other atoms on their sites. DFT relaxed the lowest few of each zone, and also started in up to three shallow holes where PET-MAD has no minimum. A zone's state is the lowest that ended there. Any structure in which whole planes of the film had slid was set aside, even if lower, since these values are for the unfaulted film. PET-MAD then tried 254 bands between near minima, and 144 pushes of the atom. A top is the highest saddle that DFT converged on the lowest route that was found between two states, and was followed down on both sides. A route may begin at any site on the face whose depth is less than −0.8 Å, since moves along the face are taken to be easier. A lower state or route may exist, and a hop this near the face needn't have the bulk's barrier. Last, as a test, each buried state with a film atom over 0.6 Å off its clean site was shaken at random, by about 0.08 Å an atom, and relaxed again. One such shake can miss an unstable state.", "known_errors": ["Our check against measurements, mostly quoted ones, had only lone atoms in pure metals, with no halogen and only two on a lattice site. It added the interstitials' zero-point energies. For the deepest H's energy against the enthalpy of solution in the bulk, in 14 cases (H), rev-vdW-DF2 was off by a mean 0.11 eV (24% of their mean size), and by 21% in the changes between them, which met our mark. The first figure is 42% in RPBE, 52% in BEEF-vdW and 23% in r²SCAN+rVV10. For the face's state against the deepest, beside the enthalpy of segregation, in 15 cases (C, S, Si and H), rev-vdW-DF2 was off by a mean 0.29 eV (23% of their mean size), and by 56% in the changes between them, which missed our mark. The first figure is 25% in RPBE, 25% in BEEF-vdW and 30% in r²SCAN+rVV10. Those on a lattice site were off by 0.70 eV (50%) and 0.75 eV (79%), against measurements that we had marked beforehand as weak.", "For the barriers against measured ones, most of which are of diffusion in the bulk and were set beside the inner hop's, in 15 cases (C, H, N and O), rev-vdW-DF2 was off by a mean 0.24 eV (18% of their mean size), and by 34% in the changes between them, which missed our mark. The first figure is 17% in RPBE, 19% in BEEF-vdW and 19% in r²SCAN+rVV10.", "In random samples, the differences between a case's states and tops moved by a mean 0.01 eV (1% of their mean size) and at most 0.10 eV, in 174 cases, with two more k-points each way in rev-vdW-DF2. Lone atoms' formation energies then moved by a mean 0.01 eV (1% of their mean size) and at most 0.14 eV, in 171 cases. The Bader charges' grid wasn't tested.", "Our DFT code, a second code with its own datasets, differed on the energies between states and tops by a mean 0.02 eV (1% of their mean size) and at most 0.14 eV, in 122 cases, and in r²SCAN+rVV10 by a mean 0.02 eV (1% of their mean size) and at most 0.15 eV, in 122 cases. It didn't repeat the formation energies.", "On lattice sites, a larger slab moved those differences in rev-vdW-DF2 by a mean 0.11 eV (13% of their mean size) and at most 0.53 eV, in 18 cases, and the formation energies by a mean 0.09 eV (5% of their mean size) and at most 0.59 eV, in 20 cases.", "Between the atoms, a larger slab moved those differences in rev-vdW-DF2 by a mean 0.08 eV (4% of their mean size) and at most 0.37 eV, in 9 cases, and the formation energies by a mean 0.05 eV (4% of their mean size) and at most 0.20 eV, in 9 cases.", "With three times the starts, on the same potential, 1 of 119 states and 1 of 15 tops were new or over 0.05 eV lower."], "states": {"on the face": {"mean_formation_energy_eV": {"from": "HF less ½ H2, in the gas", "rev-vdW-DF2": -0.23, "RPBE": -0.02, "BEEF-vdW": -0.15, "r²SCAN+rVV10": -0.29, "range": "0.27 eV, 157% of their mean size", "signs": "too near zero to tell"}, "in_rev-vdW-DF2": {"depth_Å": -1.9, "height_over_the_clean_face's_outermost_atoms_Å": 1.91, "nearest_neighbours_Å": {"Ir": [1.9]}, "nearest_other_guest_Å": 2.73, "bader_charge_e": -0.46, "largest_move_of_a_film_atom_Å": 0.06, "strain_energy_of_the_film_without_its_guests_on_the_structures_mesh_eV": 0.12, "wavenumbers_cm-1": "42i 146 573", "it_and_its_neighbours_Å": "F 0.00 0.00 1.91; Ir -0.33 0.27 0.05; F -3.46 -4.22 1.91; F -1.72 -2.12 1.91; F 1.74 2.11 1.91"}}, "shallow": {"energy_over_that_on_the_face_eV": {"rev-vdW-DF2": 4.81, "RPBE": 4.93, "BEEF-vdW": 4.66, "r²SCAN+rVV10": 4.88, "range": "0.27 eV, 6% of their mean size", "signs": "agree"}, "in_rev-vdW-DF2": {"depth_Å": 1.64, "height_over_the_clean_face's_outermost_atoms_Å": -2.01, "nearest_neighbours_Å": {"Ir": [2.08, 2.32, 2.32, 2.43]}, "nearest_other_guest_Å": 5.18, "bader_charge_e": -0.61, "largest_move_of_a_film_atom_Å": 1.46, "strain_energy_of_the_film_without_its_guests_on_the_structures_mesh_eV": 2.18, "wavenumbers_cm-1": "218 224 266", "it_and_its_neighbours_Å": "F 0.00 0.00 -2.01; Ir 0.18 -0.14 0.06; Ir -1.00 -1.01 -3.84; Ir 0.79 1.18 -3.84; Ir 1.70 -1.39 -3.05; F 3.48 -2.84 1.99; F -3.27 -0.58 1.97; F -0.09 3.34 1.97"}}, "deep": {"energy_over_that_on_the_face_eV": {"rev-vdW-DF2": 6.45, "RPBE": 6.46, "BEEF-vdW": 6.26, "r²SCAN+rVV10": 6.41, "range": "0.20 eV, 3% of their mean size", "signs": "agree"}, "in_rev-vdW-DF2": {"depth_Å": 2.41, "height_over_the_clean_face's_outermost_atoms_Å": -2.98, "nearest_neighbours_Å": {"Ir": [2.01, 2.05, 2.05, 2.06]}, "nearest_other_guest_Å": 5.76, "bader_charge_e": -0.61, "largest_move_of_a_film_atom_Å": 0.41, "strain_energy_of_the_film_without_its_guests_on_the_structures_mesh_eV": 3.72, "wavenumbers_cm-1": "410 432 500", "it_and_its_neighbours_Å": "F 0.00 0.00 -2.98; Ir 0.47 -0.39 -4.89; Ir 1.56 0.84 -1.97; Ir -0.51 -1.70 -1.97; Ir -1.60 1.31 -2.96; F -2.98 -4.62 2.11; F -1.16 -2.39 2.13; F 2.12 1.61 2.13"}}}, "barriers": {"rates": "By transition-state theory for one atom, at kT/h over the highest in free energy of the top and the two states, with no tunnelling or count of equivalent paths. Only that atom vibrates, harmonically and as in rev-vdW-DF2, with modes under 50 cm⁻¹ raised to that. At a top it has the two modes across its own motion.", "°C": [200, 300, 400], "from the face to the shallow state": {"route": "PET-MAD's route has 2 saddles, of which DFT tried the highest 1.", "inward": {"barrier_eV": {"rev-vdW-DF2": 4.91, "RPBE": 5.01, "BEEF-vdW": 4.72, "r²SCAN+rVV10": 4.94, "range": "0.29 eV, 6% of their mean size"}, "rev-vdW-DF2_zero_point_change_to_the_top_eV": -0.02, "rev-vdW-DF2_prefactor_at_300_°C_per_s": "1.6e+12", "log10_rate_constant_per_s": {"rev-vdW-DF2": [-39.9, -30.8, -24.4], "RPBE": [-41.0, -31.7, -25.1], "BEEF-vdW": [-37.9, -29.2, -23.0], "r²SCAN+rVV10": [-40.3, -31.1, -24.7], "range": [3.1, 2.5, 2.1]}}, "outward": {"barrier_eV": {"rev-vdW-DF2": 0.1, "RPBE": 0.07, "BEEF-vdW": 0.07, "r²SCAN+rVV10": 0.06, "range": "0.04 eV, of values near zero"}, "rev-vdW-DF2_zero_point_change_to_the_top_eV": -0.01, "rev-vdW-DF2_prefactor_at_300_°C_per_s": "5.1e+12", "log10_rate_constant_per_s": {"rev-vdW-DF2": [11.8, 11.9, 12.1], "RPBE": [12.1, 12.2, 12.3], "BEEF-vdW": [12.1, 12.3, 12.3], "r²SCAN+rVV10": [12.1, 12.3, 12.3], "range": [0.3, 0.4, 0.2]}}, "top_in_rev-vdW-DF2": {"depth_Å": 0.9, "height_over_the_clean_face's_outermost_atoms_Å": -1.57, "nearest_neighbours_Å": {"Ir": [2.03, 2.33, 2.42]}, "nearest_other_guest_Å": 4.46, "bader_charge_e": -0.6, "largest_move_of_a_film_atom_Å": 1.63, "strain_energy_of_the_film_without_its_guests_on_the_structures_mesh_eV": 2.44, "wavenumbers_cm-1": "210 277", "it_and_its_neighbours_Å": "F 0.00 0.00 -1.57; Ir -0.50 -0.91 0.18; Ir 1.49 1.77 -1.35; Ir 0.53 0.64 -3.84; F 3.37 -3.48 1.94; F -3.78 -1.03 1.99; F -0.27 2.75 1.93"}, "minima_on_its_two_sides_in_rev-vdW-DF2": {"outer": {"is": "with one of the film's atoms moved by over 1.5 Å", "depth_Å": -1.67, "eV_against_the_top_on_the_structures_mesh": -2.76}, "inner": {"is": "shallow", "depth_Å": 1.63, "eV_against_the_top_on_the_structures_mesh": -0.09}}}, "from the shallow state to the deep state": {"route": "PET-MAD's route has 7 saddles, of which DFT tried the highest 3. DFT tried the tops of 3 routes.", "inward": {"no_single_barrier_or_rate": "In rev-vdW-DF2 on the structures' mesh, the route passes a minimum 4.47 eV under this state, at a depth of -2.0 Å, from which it has to climb 6.57 eV. That minimum would hold the atom, and the top's height wouldn't give the time that this way takes.", "top_over_this_state_eV": {"rev-vdW-DF2": 2.06, "RPBE": 1.67, "BEEF-vdW": 1.84, "r²SCAN+rVV10": 1.9, "range": "0.39 eV, 21% of their mean size"}}, "outward": {"no_single_barrier_or_rate": "In rev-vdW-DF2 on the structures' mesh, the route passes a minimum 6.13 eV under this state, at a depth of -2.0 Å, from which it has to climb 4.56 eV. That minimum would hold the atom, and the top's height wouldn't give the time that this way takes.", "top_over_this_state_eV": {"rev-vdW-DF2": 0.42, "RPBE": 0.14, "BEEF-vdW": 0.24, "r²SCAN+rVV10": 0.37, "range": "0.28 eV, 96% of their mean size"}}, "top_in_rev-vdW-DF2": {"depth_Å": 1.01, "height_over_the_clean_face's_outermost_atoms_Å": -2.05, "nearest_neighbours_Å": {"Ir": [2.08, 2.13, 2.39, 2.45]}, "nearest_other_guest_Å": 5.63, "bader_charge_e": -0.64, "largest_move_of_a_film_atom_Å": 1.64, "strain_energy_of_the_film_without_its_guests_on_the_structures_mesh_eV": 4.87, "wavenumbers_cm-1": "238 420", "it_and_its_neighbours_Å": "F 0.00 0.00 -2.05; Ir 0.78 0.34 -3.95; Ir -0.70 1.74 -1.04; Ir -1.13 -0.77 -0.09; Ir 1.82 1.49 -1.38; F -3.51 -1.95 1.98; F -2.58 1.20 2.81; F 0.85 4.21 1.92"}, "minima_on_its_two_sides_in_rev-vdW-DF2": {"outer": {"is": "with a further guest on another site", "depth_Å": -1.97, "eV_against_the_top_on_the_structures_mesh": -6.57}, "inner": {"is": "with one of the film's atoms moved by over 1.5 Å", "depth_Å": 1.73, "eV_against_the_top_on_the_structures_mesh": -0.49}}}}, "doubts": ["Some of these results are doubtful; see the notes after them."], "notes_on_the_results": {"doubts": ["The shallow state has one of the film's atoms 1.5 Å off its site, so its energy includes that rearrangement.", "The shallow state isn't the lowest that was found. A structure with one of the film's atoms moved by over 1.5 Å lies 0.78 eV lower, in rev-vdW-DF2 on the structures' mesh, and such structures weren't sought for themselves.", "The deep state isn't the lowest that was found. A structure with one of the film's atoms moved by over 1.5 Å lies 2.08 eV lower, in rev-vdW-DF2 on the structures' mesh, and such structures weren't sought for themselves."]}, "run_times": ["rev-vdW-DF2 single points on a crystal at several volumes in VASP (1 atoms): 359 s on 16 vCPUs (AMD EPYC).", "RPBE single points on a crystal at several volumes in VASP (1 atoms): 35 s on 16 vCPUs (AMD EPYC).", "BEEF-vdW single points on a crystal at several volumes in VASP (1 atoms): 226 s on 16 vCPUs (Intel Xeon).", "r²SCAN+rVV10 single points on a crystal at several volumes in VASP (1 atoms): 80 s on 16 vCPUs (AMD EPYC).", "a search with the learned potential PET-MAD, 12 runs (56 to 60 atoms): 14 to 4,848 s each on 16 vCPUs (AMD EPYC, Intel Xeon).", "rev-vdW-DF2 relaxation of a slab in VASP, with the learned potential PET-MAD choosing the steps, 25 runs (56 to 60 atoms): 504 to 4,383 s each on 16 vCPUs (AMD EPYC, Intel Xeon).", "rev-vdW-DF2 single point on a slab in VASP, with Bader's charges by critic2, 9 runs (56 to 60 atoms): 494 to 851 s each on 16 vCPUs (AMD EPYC, Intel Xeon).", "RPBE, BEEF-vdW and r²SCAN+rVV10 single points on a slab in VASP, 8 runs (56 to 60 atoms): 2,445 to 6,679 s each on 16 vCPUs (AMD EPYC, Intel Xeon).", "rev-vdW-DF2 test for spin in VASP (56 atoms): 1,859 s on 16 vCPUs (AMD EPYC).", "rev-vdW-DF2 test for spin, force constants of a guest, and single point without it in VASP, 7 runs (60 atoms): 2,388 to 3,354 s each on 16 vCPUs (AMD EPYC, Intel Xeon).", "rev-vdW-DF2 search for a saddle in VASP, with the learned potential PET-MAD choosing the steps, 9 runs (60 atoms): 997 to 6,583 s each on 16 vCPUs (AMD EPYC, Intel Xeon).", "rev-vdW-DF2 relaxations from a saddle's two sides in VASP, with the learned potential PET-MAD choosing the steps, 3 runs (60 atoms): 1,699 to 8,910 s each on 16 vCPUs (AMD EPYC, Intel Xeon).", "rev-vdW-DF2 band between two minima in VASP, with the learned potential PET-MAD choosing the steps (60 atoms): 17,876 s on 32 vCPUs (Intel Xeon).", "rev-vdW-DF2 relaxation of a molecule, and its single points in four functionals, in VASP, 2 runs (2 atoms): 132 to 278 s each on 16 vCPUs (AMD EPYC, Intel Xeon)."]}